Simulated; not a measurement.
{"formula": "Be2Ge2AsP3", "space_group": "C2", "property": "elastic stiffness", "method": {"name": "r²SCAN, from the stresses under strains of about 1% with the atoms relaxed, at 0 K", "program": "dft", "known_error": "In our tests of r²SCAN on semiconductors and insulators without moments, the bulk modulus was typically 6% from the measured one (167 crystals), and the shear modulus 4%, mostly too high (57)."}, "notes": ["The constants are the independent ones, in Voigt's notation, with x along a and y in the plane of a and b.", "The first three moduli are a polycrystal's, as Hill's means of Reuss's and Voigt's bounds, and they give the sound speeds and the Debye temperature. The hydrostatic bulk modulus is a single crystal's, in the limit of zero pressure. The minimum conductivity is Cahill's estimate of what vibrations alone would carry in the same solid fully disordered, at high temperature, and isn't the crystal's.", "An elastically stable crystal can still have unstable vibrations."], "values": {"bulk_modulus_GPa": 87.3, "shear_modulus_GPa": 67.7, "young_modulus_GPa": 161, "poisson_ratio": 0.19, "elastically_stable": true, "elastic_constants_GPa": {"C11": 177, "C12": 52.7, "C13": 33.9, "C22": 155, "C23": 53.6, "C33": 173, "C44": 81.6, "C55": 62.3, "C66": 81.3, "C15": -13.9, "C25": 0.3, "C35": 14.6, "C46": 0.1}, "density_g_per_cm3": 3.81, "hydrostatic_bulk_modulus_GPa": 87.3, "bulk_modulus_bounds_GPa": [87.3, 87.3], "shear_modulus_bounds_GPa": [65.9, 69.4], "universal_anisotropy_index": 0.26, "bulk_over_shear_modulus": 1.29, "young_moduli_along_x_y_z_GPa": [153, 128, 149], "linear_compressibilities_along_x_y_z_per_TPa": [3.76, 3.84, 3.86], "longitudinal_sound_speed_km_per_s": 6.82, "transverse_sound_speed_km_per_s": 4.21, "mean_sound_speed_km_per_s": 4.65, "debye_temperature_K": 528, "minimum_lattice_thermal_conductivity_W_per_m_K": 1.2}, "structure": {"cell": {"a": 11.728, "b": 5.24, "c": 5.245, "beta": 116.52}, "sites": [["Be", "4c", 0.1283, 0, 0.87], ["Ge", "4c", 0.1265, 0.5129, 0.3815], ["As", "2a", 0, 0.2268, 0], ["P", "2b", 0, 0.7833, 0.5], ["P", "4c", 0.25, 0.2571, 0.7737]], "relaxed_in": "r²SCAN", "starting_structure": "a calculated one from the Open Quantum Materials Database"}, "ground_state": {"method": "r²SCAN", "program": "dft", "energy_above_hull_meV_per_atom": 4, "magnetic_order": "none"}, "notes_on_the_results": {"notes": ["The remaining notes are on the crystal's structure and ground state.", "At its size, the gap in r²SCAN is typically 20 to 40% too narrow, by our tests, and can be under half the real one."]}, "run_times": {"this_property": ["r²SCAN relaxation in a fixed cell for the elastic constants, 8 runs (8 atoms, 128 k-points): from 10 s (3 steps) to 21 s (4 steps) on 16 vCPUs, summing to 1.9 min."]}}